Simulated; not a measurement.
{"formula": "YMnInSe3", "space_group": "P2_1/m", "property": "magnetic ground state among collinear orders", "method": {"name": "r²SCAN+rVV10", "program": "dft", "known_error": "On insulators without a U in our tests, it told rightly whether a magnet has a net moment or is an antiferromagnet in 124 of 135, missed measured ordered moments by 0.4 μB on average, and gave an order to 9 of 22 that really have none. Its competing phases and elements may have used any of our builds. Put on one zero, their energies agreed within 0.13 meV per atom in nine of ten, but about one magnetic run in fifty ended in another state."}, "notes": ["The moments are spins alone, and a site's is that within a sphere whose radius is about 0.4 of its atom's shortest bond.", "Without a U, the gap in r²SCAN+rVV10 of a compound with moments on an open d shell can be several times too narrow."], "caution": "Some of these results are doubtful; see the notes after them.", "values": {"magnetic_order": "antiferromagnetic", "kind_of_order_is_decided_in_this_method": true, "net_moment_μB_per_formula_unit": 0.0, "site_moments_μB": {"Mn": [4.11, -4.11]}, "list_of_orders": [{"order": "spins opposed in all of the Mn–Mn pairs at 3.13 Å, all at 7.84 Å and none at 8.80 Å", "energy_meV_per_magnetic_atom": -163}, {"order": "spins opposed in all of the Mn–Mn pairs at 3.13 Å, all at 7.84 Å and all at 8.80 Å", "energy_meV_per_magnetic_atom": -162}, {"order": "the ground state's order (spins opposed in all of the Mn–Mn pairs at 3.13 Å, none at 7.84 Å and all at 8.80 Å)", "energy_meV_per_magnetic_atom": -162}, {"order": "spins opposed in all of the Mn–Mn pairs at 3.13 Å, none at 7.84 Å and none at 8.80 Å", "energy_meV_per_magnetic_atom": -162}, {"order": "parallel spins", "energy_meV_per_magnetic_atom": 0}]}, "structure": {"cell": {"a": 7.927, "b": 4.084, "c": 10.723, "beta": 107.77}, "sites": [["Y", "2e", 0.1992, 0.25, 0.1351], ["Mn", "2e", 0.5565, 0.25, 0.6052], ["In", "2e", 0.7919, 0.25, 0.2956], ["Se", "2e", 0.0561, 0.25, 0.8615], ["Se", "2e", 0.2684, 0.25, 0.425], ["Se", "2e", 0.5427, 0.25, 0.8348]], "relaxed_in": "r²SCAN+rVV10", "starting_structure": "a calculated one from the Open Quantum Materials Database"}, "ground_state": {"method": "r²SCAN+rVV10", "program": "dft", "energy_above_hull_meV_per_atom": 70}, "notes_on_the_results": {"notes": ["By their coarse meshes of k-points, the list's energies can be several meV off.", "Spins are opposed in all of the Mn–Mn pairs at 2.97 Å and in none at 4.08 Å. The spins form alternating (001) layers, 2.1 to 8.1 Å apart.", "This is the lowest state found from ten collinear starts. The list's distances and energies, per Mn, are from rougher runs with fewer k-points, on the structure relaxed from parallel spins. With the two compared states relaxed and with the full k-points, this state lies 194 meV per Mn below parallel spins. The order that is lowest in the list has no final run to set against this one, so the pattern of the opposed spins is in doubt. The list leaves out further states, from −127 up."]}}